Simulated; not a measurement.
{"formula": "LiCaAlN2", "space_group": "P2_1/c", "property": "spin–orbit splittings at the band edges", "method": {"name": "r²SCAN with spin–orbit coupling", "program": "dft", "known_error": "In our tests on 11 semiconductors with no atom heavier than tellurium, r²SCAN's split-off energies were typically 5% under the measured ones (in Carrier and Wei, arXiv:cond-mat/0403409), while its gaps are usually too narrow, and its spin splittings have had only one test against measurement (Sakano et al., arXiv:1205.3005)."}, "notes": ["The bands, and so the gap, were made self-consistent with spin–orbit coupling, with no atom moved.", "The crystal has an inversion, which with time reversal keeps every level twofold, so no band's spins are split.", "Coordinates of k are in the reciprocal axes of the conventional cell.", "The remaining notes are on the crystal's structure and ground state.", "The gap in r²SCAN is typically 20 to 30% too narrow, by our tests."], "structure": {"cell": {"a": 5.751, "b": 6.845, "c": 5.783, "beta": 90.19}, "sites": [["Li", "4e", 0.132, 0.099, 0.0913], ["Ca", "4e", 0.4723, 0.1284, 0.759], ["Al", "4e", 0.1205, 0.6397, 0.0736], ["N", "4e", 0.2116, 0.1067, 0.4344], ["N", "4e", 0.2314, 0.647, 0.3928]], "relaxed_in": "r²SCAN", "starting_structure": "a calculated one from the Materials Project"}, "values": {"r²SCAN_gap_without_the_coupling_eV": 3.27, "r²SCAN_gap_with_the_coupling_eV": 3.27, "valence_top_at": "Γ", "conduction_bottom_at": "near k = (0.03, 0, 0.49)", "valence_spin_splitting_meV": 0, "valence_spin_splitting_coefficient_α_eV_Å": 0, "conduction_spin_splitting_meV": 0, "conduction_spin_splitting_coefficient_α_eV_Å": 0}, "ground_state": {"method": "r²SCAN", "program": "dft", "energy_above_hull_meV_per_atom": 0, "magnetic_order": "none"}, "notes_on_the_results": {"notes": ["Without the coupling, the valence edge at Γ has three levels within 60 meV. With it, the second pair of levels there lies 15 meV lower than the first, and the third 66 meV lower. The closest fit to one threefold level has a split-off energy of 20 meV. That doesn't count as a value, since unrelated levels can fit so small an energy by chance.", "Without the coupling, the conduction edge isn't a threefold level that lies clear of the other bands, so it gets no split-off energy."]}, "run_times": {"this_property": ["r²SCAN+SOC single point with band energies (20 atoms, 36 k-points, with a search for the band edges over many further k-points): 16 s on 16 vCPUs (AMD EPYC)."]}}